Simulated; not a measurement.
{"material": "amorphous Al₆₅Ca₁₉P₁₆ oxide", "family": "silicate glasses and oxynitrides", "design": {"base": "Al", "second": "Ca", "second_percent": 19, "third": "P", "third_percent": 16, "fourth": null, "fourth_percent": 0, "nitrogen": 0}, "nominal_atomic_percent": {"Al": 25.34, "Ca": 7.41, "O": 61.01, "P": 6.24}, "method": "One cell of this glass, which learned potentials quenched from the melt and DFT then relaxed. One cell's values scatter about the glass's. Springs kept the hot anions from pairing. So fast a quench leaves more disorder than a real glass has, and the composition may really crystallise or unmix. VASP then calculated the cells in r²SCAN+rVV10 at one k-point, without spin. A cell counts as relaxed if no force is over 0.15 eV/Å. A learned potential proposes how the ions follow a strain or a field, and directions in which it slides are pinned. That can leave one cell's modulus a fifth too high. The moduli are Voigt's averages, an upper bound. Neighbours are counted within 1.32 times the cation's usual distance to its three nearest anions, and their means are over the cations. The mean bond length averages each kind of bond's median. The formation energy is from the elements' crystals and molecules, whose runs had their own cutoff and k-meshes, with no correction. The electrons' responses are plain r²SCAN's. The spectrum is of independent electrons on a finer mesh, with the empty bands raised by HSE06's shift. Tauc's line is fitted where α is 30,000 to 200,000 per cm, and no gap is given where it ends well below the cells' lowest transitions. The index is at 633 nm, from ε∞ in a finite field, with that spectrum's dispersion.", "check_against_measurements": {"summary": "Against measurements on dense films and bulk glasses of oxides and oxynitrides, this method's mean error, and its root-mean-square error in a change, were: density 1% low and 5% (45 cases); Young's modulus 18% low and 21% (29 cases); index 1% high and 3% (34 cases); dielectric constant κ 3% low and 37% (76 cases); Tauc gap 13% low and 23% (31 cases, and 1 with no value). Over amorphous materials of all sorts, they were 1% high and 2% for 50 bond lengths, and 1% high and 13% for 53 coordination numbers. No formation energy or thermal conductivity was compared.", "properties": {"density": {"bar": "met", "least_change_taken_as_resolved": "12%"}, "Young's modulus": {"bar": "missed, with an error in a change of 21% (23% among films), against a bar of 11% and 64% for predicting no change", "least_change_taken_as_resolved": "26%"}, "refractive index": {"bar": "missed, with an error in a change of 4.1% among films, against a bar of 3.5% and 19% for predicting no change", "least_change_taken_as_resolved": "7%"}, "dielectric constant κ": {"bar": "missed, with an error in a change of 37% (45% among films), against a bar of 15% and 90% for predicting no change", "least_change_taken_as_resolved": "57%"}, "Tauc gap": {"bar": "missed, with an error in a change of 23%, against a bar of 9% and 39% for predicting no change", "least_change_taken_as_resolved": "26%"}, "mean bond length": {"bar": "missed, with an error in a change of 2.7% among films, against a bar of 2% and 22% for predicting no change", "least_change_taken_as_resolved": "4%"}, "mean coordination number": {"bar": "missed, with an error in a change of 13% (15% among films), against a bar of 10% and 69% for predicting no change", "least_change_taken_as_resolved": "17%"}}}, "atoms_in_the_cell": {"Al": 25, "Ca": 7, "O": 62, "P": 7}, "density_g_per_cm3": 2.821, "youngs_modulus_gpa": 87.549, "mean_coordination": 4.564, "mean_bond_length_angstrom": 1.897, "formation_energy_ev_per_atom": -3.096, "bulk_modulus_gpa": 63.396, "shear_modulus_gpa": 34.472, "failures": [], "structure_from_the_learned_potential": {"cubic_cell_side_angstrom": 10.826, "positions_angstrom": {"Al": [[10.676, 3.214, 5.383], [9.83, 8.573, 5.223], [9.053, 0.6, 1.99], [10.463, 5.905, 4.002], [5.614, 6.933, 0.355], [3.317, 4.114, 10.603], [0.577, 5.039, 1.014], [1.355, 10.054, 6.26], [9.661, 6.478, 10.583], [1.676, 7.478, 4.537], [7.858, 6.987, 2.131], [1.307, 2.249, 9.295], [0.869, 9.898, 1.046], [6.964, 8.024, 4.626], [7.929, 4.907, 4.529], [5.316, 3.668, 6.196], [4.807, 5.613, 8.554], [6.205, 4.194, 1.249], [9.029, 3.184, 10.652], [3.297, 1.017, 0.409], [9.688, 3.328, 2.709], [7.156, 2.304, 3.947], [6.394, 3.29, 9.456], [9.632, 3.471, 8.054], [5.226, 6.415, 5.621]], "Ca": [[8.782, 0.409, 6.104], [6.19, 10.262, 2.242], [2.185, 7.255, 9.833], [4.132, 8.817, 6.86], [2.798, 4.648, 3.636], [1.261, 0.835, 3.432], [8.25, 9.299, 10.136]], "O": [[8.172, 3.267, 8.964], [5.602, 4.097, 7.921], [8.128, 0.921, 3.542], [10.636, 3.09, 9.489], [6.966, 6.244, 5.201], [0.206, 9.274, 10.274], [10.489, 2.307, 3.898], [7.931, 3.686, 3.078], [10.656, 10.111, 5.487], [4.09, 8.496, 9.187], [5.293, 8.116, 5.122], [7.925, 10.727, 0.896], [0.934, 6.912, 8.041], [4.633, 1.469, 1.472], [4.595, 6.658, 7.2], [9.939, 2.395, 6.726], [5.555, 1.528, 3.71], [9.864, 7.31, 6.471], [1.258, 9.77, 7.992], [8.747, 6.181, 3.387], [9.649, 4.778, 0.33], [1.277, 5.804, 4.769], [4.557, 4.884, 5.153], [5.951, 6.277, 9.668], [6.772, 0.712, 6.996], [1.985, 0.393, 1.297], [10.802, 7.753, 3.992], [9.644, 4.603, 5.012], [4.119, 9.282, 2.419], [1.659, 3.181, 5.484], [2.159, 0.752, 5.758], [6.154, 10.019, 8.942], [3.239, 5.285, 9.326], [3.961, 7.132, 1.006], [4.352, 0.152, 7.582], [2.232, 4.503, 1.097], [10.091, 5.08, 7.577], [7.015, 8.277, 2.902], [4.233, 10.574, 10.493], [10.501, 10.441, 2.18], [2.041, 2.28, 7.734], [3.987, 2.464, 6.145], [7.3, 3.235, 0.325], [3.136, 2.318, 3.311], [2.74, 2.423, 10.301], [0.026, 4.703, 2.651], [8.583, 7.483, 0.645], [5.06, 3.938, 10.715], [0.771, 0.659, 9.667], [1.979, 8.534, 1.312], [2.871, 7.212, 3.226], [2.247, 8.737, 5.586], [6.905, 3.399, 5.339], [8.179, 9.067, 5.279], [6.499, 5.922, 1.543], [9.61, 2.243, 1.303], [5.106, 3.674, 2.579], [0.505, 6.569, 0.237], [5.906, 8.736, 0.136], [9.39, 7.031, 8.926], [9.645, 10.339, 8.454], [5.747, 1.661, 9.101]], "P": [[2.51, 2.18, 6.302], [5.009, 9.433, 9.904], [4.542, 2.243, 2.791], [5.715, 0.571, 8.042], [10.332, 6.593, 7.742], [3.286, 8.111, 2.025], [0.21, 10.22, 9.03]]}}, "structure_relaxed_by_dft": {"cubic_cell_side_angstrom": 10.84, "positions_angstrom": {"Al": [[10.694, 3.227, 5.386], [9.846, 8.574, 5.242], [9.059, 0.598, 1.985], [10.47, 5.908, 3.998], [5.602, 6.949, 0.357], [3.315, 4.119, 10.609], [0.582, 5.042, 1.017], [1.361, 10.069, 6.27], [9.682, 6.489, 10.604], [1.675, 7.472, 4.553], [7.861, 6.99, 2.131], [1.3, 2.246, 9.304], [0.872, 9.906, 1.058], [6.972, 8.033, 4.626], [7.939, 4.91, 4.534], [5.318, 3.675, 6.204], [4.801, 5.627, 8.563], [6.201, 4.206, 1.234], [9.039, 3.196, 10.655], [3.297, 1.024, 0.409], [9.696, 3.327, 2.706], [7.163, 2.311, 3.951], [6.401, 3.302, 9.463], [9.639, 3.476, 8.056], [5.237, 6.426, 5.63]], "Ca": [[8.798, 0.411, 6.075], [6.198, 10.272, 2.229], [2.179, 7.274, 9.855], [4.139, 8.83, 6.858], [2.81, 4.655, 3.635], [1.266, 0.85, 3.427], [8.253, 9.298, 10.139]], "O": [[8.174, 3.296, 8.964], [5.597, 4.111, 7.931], [8.135, 0.928, 3.534], [10.634, 3.08, 9.496], [6.973, 6.249, 5.194], [0.247, 9.274, 10.29], [10.508, 2.32, 3.899], [7.949, 3.687, 3.091], [10.669, 10.115, 5.506], [4.085, 8.521, 9.201], [5.302, 8.124, 5.126], [7.935, 10.728, 0.892], [0.947, 6.917, 8.056], [4.631, 1.468, 1.477], [4.597, 6.674, 7.208], [9.954, 2.401, 6.725], [5.561, 1.541, 3.71], [9.889, 7.316, 6.492], [1.264, 9.79, 8.002], [8.757, 6.186, 3.382], [9.675, 4.785, 0.32], [1.275, 5.795, 4.766], [4.56, 4.895, 5.162], [5.941, 6.297, 9.678], [6.816, 0.702, 7.029], [1.991, 0.388, 1.299], [10.815, 7.753, 4.008], [9.653, 4.611, 5.017], [4.134, 9.278, 2.432], [1.662, 3.175, 5.494], [2.166, 0.755, 5.774], [6.156, 10.039, 8.969], [3.235, 5.302, 9.342], [3.954, 7.143, 1.016], [4.389, 0.153, 7.572], [2.237, 4.503, 1.099], [10.123, 5.084, 7.593], [7.02, 8.285, 2.9], [4.235, 10.595, 10.507], [10.51, 10.458, 2.183], [2.045, 2.279, 7.747], [3.988, 2.473, 6.16], [7.31, 3.253, 0.322], [3.147, 2.324, 3.317], [2.735, 2.427, 10.315], [0.016, 4.706, 2.647], [8.584, 7.486, 0.641], [5.057, 3.938, 10.717], [0.758, 0.659, 9.674], [1.979, 8.547, 1.347], [2.876, 7.218, 3.242], [2.241, 8.741, 5.594], [6.905, 3.402, 5.346], [8.193, 9.064, 5.287], [6.492, 5.936, 1.538], [9.608, 2.241, 1.298], [5.108, 3.678, 2.564], [0.509, 6.587, 0.262], [5.895, 8.749, 0.138], [9.424, 7.032, 8.942], [9.662, 10.318, 8.486], [5.761, 1.668, 9.105]], "P": [[2.514, 2.181, 6.317], [5.004, 9.454, 9.92], [4.549, 2.25, 2.789], [5.741, 0.571, 8.056], [10.361, 6.594, 7.756], [3.288, 8.116, 2.044], [0.219, 10.223, 9.049]]}}, "run_times": ["melt and quench on the learned potential PET-MAD-S 1.6 (with VASP's single points, to correct its pressure), 6 runs (100 to 102 atoms): 4,630 to 6,630 s each on 4 vCPUs (AMD EPYC, Intel Xeon).", "r²SCAN+rVV10 relaxation in VASP, 6 runs (100 to 102 atoms): 200 to 934 s each on 16 vCPUs (AMD EPYC, Intel Xeon).", "r²SCAN response to a field in VASP, 4 runs (100 to 102 atoms): 664 to 2,480 s each on 16 vCPUs (AMD EPYC, Intel Xeon).", "r²SCAN+rVV10 force constants in VASP, 4 runs (100 to 102 atoms): 351 to 1,904 s each on 16 vCPUs (AMD EPYC, Intel Xeon).", "r²SCAN+rVV10 elastic constants in VASP, 6 runs (100 to 102 atoms): 884 to 1,880 s each on 16 vCPUs (AMD EPYC).", "HSE06 levels in VASP, 4 runs (100 to 102 atoms): 146 to 234 s each on 16 vCPUs (AMD EPYC, Intel Xeon).", "r²SCAN optical spectrum in VASP, 4 runs (100 to 102 atoms): 593 to 874 s each on 16 vCPUs (AMD EPYC)."]}